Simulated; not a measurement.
{"formula": "SrMg2Bi2", "space_group": "P-3m1", "property": "point defect", "of": {"defect": "Sr on Mg's site"}, "method": {"name": "HSE06 supercell at one k-point, with the atoms held where r²SCAN+rVV10 left them after a search in PBEsol, and corrected for its size", "program": "VASP 6.6.1, with our DFT code for the band gap and the permittivities, and pydefect 0.10.1 for the correction"}, "notes": ["Charges from +2 to −2 were calculated, in a supercell of 50 atoms whose images lie 11.5 Å apart. There, at one mean-value k-point, away from Γ, VASP relaxed 15 defect structures with PBEsol, and then, with r²SCAN+rVV10, the best at each charge that the defect held. A relaxation stops, often at its first step in the second functional, once it is predicted to gain under 4 meV more in the first or 8 meV in the second, and that gain is counted. One that runs out of steps may have up to 50 meV left. The size correction (after Kumagai and Oba) uses a static permittivity of 15.0 to 16.3 by axis.", "An electron that might trap itself beside it wasn't sought. Only the nearest neighbours are listed, so longer bonds may be left out.", "The remaining notes are on the crystal's structure and ground state.", "The ground state's two gaps alone don't show whether spin–orbit coupling has inverted the bands.", "Without spin–orbit coupling, the gap in r²SCAN+rVV10 of a compound of Pb, Bi or Po can be far wider than the real one, as it is in PbTe and Bi₂Te₃.", "With spin–orbit coupling a gap in r²SCAN+rVV10 is usually too narrow, unless the bands are inverted, so it needn't be nearer the real one than the gap without."], "values": {"host_band_gap_eV": 1.13, "stable_charges": [0], "transition_levels": []}, "structure": {"cell": {"a": 4.798, "c": 7.936}, "sites": [["Sr", "1a", 0, 0, 0], ["Mg", "2d", "1/3", "2/3", 0.3742], ["Bi", "2d", "1/3", "2/3", 0.7467]], "relaxed_in": "r²SCAN+rVV10", "starting_structure": "a calculated one from the Materials Project"}, "ground_state": {"method": "r²SCAN+rVV10", "program": "our DFT code", "energy_above_hull_meV_per_atom": 0, "magnetic_order": "none"}, "notes_on_the_results": {"notes": ["VASP then ran HSE06 on one of the defect's structures and on the perfect cell, with the atoms held. Those are the states that were stable in r²SCAN or might become so, and the hybrid hasn't tested any other charge. The valence-band top is the perfect cell's highest level, moved by r²SCAN's step from its k-point to the true top, and the gap of 1.1 eV is HSE06's by our DFT code. These values leave out spin–orbit coupling, which narrows the ground state's gap by 0.57 eV.", "The defect is neutral at every Fermi level, with no level found in the gap. No positive state was found to be stable in the gap. No negative state was found to be stable in the gap.", "Counting from the valence-band top, the study from r²SCAN+rVV10's energies, in the same gap, has no level in the gap.", "At a charge of 0, it has 4 Bi at 3.14 Å and 3 Mg at 3.51 Å, where Mg had 4 Bi at 2.94 Å and 3 Mg at 3.41 Å."], "on_the_method": {"known_error": "This sort of defect wasn't checked systematically, but donors' levels deeper than 0.1 eV were 0.3 eV from measured ones on average, and anion vacancies' 0.5 eV."}}, "run_times": {"this_property": ["Our DFT code, r²SCAN single point, 2 runs (5 atoms): 4 s (75 k-points) and 8 s (288 k-points) on 4 vCPUs (AMD EPYC).", "Our DFT code, r²SCAN single point with band energies, 2 runs (5 atoms, 75 k-points): 6 s (bands at 19 k-points) and 8 s (bands at 68 k-points) on 4 vCPUs (AMD EPYC).", "Our DFT code, HSE06 single point with band energies (5 atoms, 144 k-points, bands at 1 k-point): 36 s on 16 vCPUs (AMD EPYC).", "Our DFT code, r²SCAN single point with band energies (5 atoms, 144 k-points, bands at 4 k-points): 7 s on 4 vCPUs (AMD EPYC).", "Our DFT code, r²SCAN DFPT Γ-point phonons, permittivity and Born charges with their ground state (5 atoms, 196 k-points, 847-point k-mesh for the density and further k-points of its own for the field's response): 48 s on 16 vCPUs (AMD EPYC).", "pydefect, finite-size charge corrections, 12 runs: 2 s each on 4 vCPUs (AMD EPYC), summing to 24 s.", "Its runs, timed or not, include those on the perfect crystal, and the semilocal search for the defect's structures."]}}